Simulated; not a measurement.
{"step": "C2H5* + O* → C2H4* + OH*", "face": "Rh(100)", "about": "Part of a network of reactions for the thermal atomic layer deposition of Rh on itself. The slab was cut from the crystal at rev-vdW-DF2's lattice (a = 3.811 Å), and is 7.6 Å thick, with its lowest 60% of atoms held. In rev-vdW-DF2 its surface energy is 14% above that of the lowest face that was tried, (111). In rev-vdW-DF2's tests of this slab with Cl, CO and an adatom, a finer k-mesh than the energies' moved an energy of adsorption by up to 0.01 eV (0.6%), a wider cell (where the site was the same) by 0.007 eV (0.4%), and more held layers by 0.02 eV (1.1%), where the percentages are of those energies' mean size.", "method": "Plane-wave PAW DFT in our DFT code. rev-vdW-DF2 made the structures and vibrations, from starts that learned potentials proposed, and r²SCAN+rVV10, optB88-vdW and RPBE are single points on those structures. optB88-vdW is close kin to rev-vdW-DF2, so their agreement shows little, and RPBE has no dispersion, so it binds large fragments too weakly. A star marks what is adsorbed. Each fragment is alone in its cell on a clean face, where a film that grows is crowded and rough. Energies are electronic, with no zero-point energy unless they say so. The slab is Rh80, with its lowest 48 atoms held, in a cell of 1.16 nm² by 25 Å, with a dipole correction. Its k-mesh is 2×2 shifted for structures and 3×3 for energies, which are extrapolated from a Gaussian smearing of 0.2 eV. Each energy had a search for lower electronic states. rev-vdW-DF2's also tested for a magnet, and the other methods have spin only where it found one. Wavenumbers are with the slab held still, so by the reduced mass the stretch of a bond to one of its atoms is too low, by up to about half where that atom is much the lighter. Reactants and products are each at their lowest found, and apart, from runs that aren't among those timed here. Atoms count as bonded within 1.22 times the sum of their covalent radii plus 0.1 Å, and hollows of different stacking aren't told apart.", "search": "The learned potential PET-MAD began 18 scans and 40 guesses with the bonds half made, and refined the lowest, which it also tried at 24 other places. Another learned potential climbed from 32 copies of the lowest tops. DFT tried 3 of the lowest paths, and a lower one may exist. Moves between sites and conformers are taken to be faster than the step. One calculator jumped between all these structures, which is the likely cause of any warning on its trajectory's energy.", "known_errors": ["Against 15 barriers of small molecules on Ru, Rh, Ir and NiAl, derived from measurements (three are those of functionals that match molecular beams, one of them RPBE), the mean absolute error was 0.41 eV (46% of the mean size) in rev-vdW-DF2, 0.50 (55%) in r²SCAN+rVV10, 0.35 (39%) in optB88-vdW and 0.16 (18%) in RPBE. On average rev-vdW-DF2 put the 7 from the gas 0.56 eV (77%) too low, the 5 splittings on the surface 0.29 eV (31%) too low and the 3 recombinations 0.28 eV (22%) too high. In rev-vdW-DF2, 29 differences between them of over 0.2 eV (0.87 on average) were 58% off, and 86% had the right sign. So rev-vdW-DF2 missed our pass mark (0.2 eV and 25%, with differences under 50% off and 85% right in sign). RPBE met it. Trends between faces are barely tested. No measured case had a halogen, a precursor or a large ligand, or was on Mo or a silicide.", "A random 162 steps were searched again on PET-MAD alone, about three times as hard and from another seed. In rev-vdW-DF2 its top was over 0.1 eV lower (about 14% of a typical barrier) in 24, and that much higher in 11. Only 10 of the lower ones were converged saddles that lead to the products, and those were at most 0.5 eV lower.", "As a test of the program alone, VASP made r²SCAN+rVV10 single points on the same structures for 1099 steps of smaller fragments without spin. Its barriers differed from our DFT code's by a mean 0.004 eV (0.6% of their mean size), and by at most 0.03."], "outcome": "The top is a saddle that was converged on DFT's forces, with a negative curvature along its mode. DFT relaxations from its two sides gave the structures before and after it. Those could stop at 0.05 eV/Å, so either may be a shelf and no true minimum.", "top_above_the_reactants_eV": {"rev-vdW-DF2": 0.7, "r²SCAN+rVV10": 0.75, "optB88-vdW": 0.76, "RPBE": 0.78, "range": "0.08 eV, 11% of their mean size (0.06 eV without RPBE)"}, "reaction_energy_eV": {"rev-vdW-DF2": -0.46, "r²SCAN+rVV10": -0.45, "optB88-vdW": -0.47, "RPBE": -0.48, "range": "0.03 eV, 6% of their mean size (0.02 eV without RPBE)", "signs": "agree"}, "rates": {"about": "By transition-state theory, at kT/h over the highest in free energy of the top and the two sides, with no tunnelling, diffusion or count of equivalent paths. Where two fragments meet, a constant is per site, and is to be multiplied by both coverages. The adsorbate's atoms vibrate harmonically on a rigid slab, with imaginary modes and those under 50 cm⁻¹ raised to that, which understates the entropy of what is loosely bound.", "°C": [200, 300, 400], "forward": {"rev-vdW-DF2_zero_point_change_to_the_top_eV": -0.11, "rev-vdW-DF2_prefactor_over_the_top_at_300_°C_per_s": "1.1e+12", "log10_rate_constant_per_s": {"rev-vdW-DF2": [5.8, 6.9, 7.7], "r²SCAN+rVV10": [5.2, 6.4, 7.3], "optB88-vdW": [5.1, 6.3, 7.2], "RPBE": [4.9, 6.2, 7.1], "range": [0.9, 0.7, 0.6], "range_without_RPBE": [0.7, 0.6, 0.5]}}, "backward": {"rev-vdW-DF2_zero_point_change_to_the_top_eV": -0.16, "rev-vdW-DF2_prefactor_over_the_top_at_300_°C_per_s": "2.5e+12", "log10_rate_constant_per_s": {"rev-vdW-DF2": [1.7, 3.6, 4.9], "r²SCAN+rVV10": [1.2, 3.2, 4.6], "optB88-vdW": [0.9, 2.9, 4.4], "RPBE": [0.7, 2.8, 4.2], "range": [1.0, 0.8, 0.7], "range_without_RPBE": [0.8, 0.7, 0.5]}}}, "in_rev-vdW-DF2": {"apart": {"C2H5*": "C to 2 Rh; H to 1 Rh", "O*": "O to 4 Rh", "C2H4*": "C to 1 Rh (×2)", "OH*": "O to 2 Rh"}, "along_the_path": {"before": {"eV_against_the_top_on_the_structures_mesh": -0.59, "parting_C4–H5_Å": 1.1, "forming_H5–O8_Å": 2.59, "bonded": "C to 2 Rh; H to 1 Rh; O to 2 Rh"}, "top": {"eV_against_the_top_on_the_structures_mesh": 0.0, "parting_C4–H5_Å": 1.44, "forming_H5–O8_Å": 1.44, "bonded": "C to 2 Rh; C to 1 Rh; H to 1 Rh; O to 2 Rh"}, "after": {"eV_against_the_top_on_the_structures_mesh": -0.98, "parting_C4–H5_Å": 2.42, "forming_H5–O8_Å": 0.98, "bonded": "C to 2 Rh; C to 1 Rh; O to 2 Rh"}}, "at_the_top": {"bonds_to_the_slab_Å": {"C1–Rh(s)": [2.12, 2.45], "C4–Rh(s)": [2.22], "H5–Rh(s)": [1.91], "O8–Rh(s)": [1.95, 1.96]}, "own_bonds_Å": {"C1–H2": 1.12, "C1–H3": 1.09, "C1–C4": 1.46, "C4–H6": 1.1, "C4–H7": 1.1}, "bader_charge_e": -0.67, "bader_charges_e": {"C1": -0.16, "H2": 0.03, "H3": 0.05, "C4": -0.15, "H5": 0.26, "H6": 0.07, "H7": 0.05, "O8": -0.81}, "work_function_eV": {"clean": 5.37, "with_it": 4.96}, "d_band_centre_of_the_bonded_atoms_when_clean_eV": -1.69, "largest_move_of_a_slab_atom_Å": 0.21, "wavenumbers_cm-1": "1300i 83 129 147 254 335 365 412 525 598 671 723 867 1001 1038 1085 1202 1266 1345 1401 2678 2962 3035 3049", "structure_Å": "C1 0.00 0.00 1.95; H2 -0.99 -0.52 2.04; H3 -0.04 1.03 2.33; C4 1.15 -0.82 2.34; H5 2.28 -1.09 1.49; H6 1.84 -0.35 3.05; H7 0.94 -1.87 2.57; O8 3.65 -1.55 1.43; Rh(s) -1.53 -0.22 0.05; Rh(s) 1.20 -0.19 0.21; Rh(s) 3.89 -2.96 0.11; Rh(s) 3.93 -0.15 0.08"}}, "run_times": ["a search for a fragment's poses with the learned potential PET-MAD (87 atoms): 200 s on 16 vCPUs (Intel Xeon).", "a search for a step's saddles with the learned potential PET-MAD (88 atoms): 641 s on 16 vCPUs (AMD EPYC).", "rev-vdW-DF2 search for a saddle and its ends in our DFT code, with the learned potential PET-MAD choosing the steps (88 atoms): 3,272 s on 16 vCPUs (Intel Xeon).", "rev-vdW-DF2 relaxation of a slab in our DFT code (80 atoms): 67 s on 16 vCPUs (Intel Xeon).", "rev-vdW-DF2 single point on a slab in our DFT code, with a search for lower electronic states, 3 runs (80 to 88 atoms): 36 to 560 s each on 16 vCPUs (AMD EPYC, Intel Xeon).", "r²SCAN+rVV10 single point on a slab in our DFT code, with a search for lower electronic states, 2 runs (80 to 88 atoms): 157 to 421 s each on 16 vCPUs (AMD EPYC, Intel Xeon).", "optB88-vdW single point on a slab in our DFT code, with a search for lower electronic states, 2 runs (80 to 88 atoms): 109 to 129 s each on 16 vCPUs (AMD EPYC, Intel Xeon).", "RPBE single point on a slab in our DFT code, with a search for lower electronic states, 2 runs (80 to 88 atoms): 75 to 153 s each on 16 vCPUs (Intel Xeon).", "searches for saddles and their ends with a learned potential, and not DFT (88 atoms): 18 s on one shared H100.", "rev-vdW-DF2 force constants of an adsorbate by finite differences in our DFT code, 2 runs (88 atoms): 530 to 1,772 s each on 16 vCPUs (AMD EPYC, Intel Xeon)."]}